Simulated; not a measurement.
{"formula": "Sr2ZnNi2(PO4)4", "space_group": "P1", "property": "refractive index and optical absorption", "method": {"name": "r²SCAN+U by independent particles, moved to HSE06's gap, without excitons, local fields, phonons or spin–orbit coupling", "program": "dft", "known_error": "We have no test on magnets, and in our tests on 54 other crystals with direct gaps over 1.2 eV, it missed the refractive index measured below the gap by 3% on average."}, "notes": ["HSE06 can hold up moments and open a false gap in a compound that is really a metal, as many with one d electron or a mixed valence are.", "The onsets share the error of HSE06's gap. In our tests on 44 magnetic insulators of 3d metals, HSE06 missed the measured gap, mostly an edge of absorption, by 0.7 eV on average, and was usually too wide.", "Coordinates of k are in the reciprocal axes of the conventional cell.", "The remaining notes are on the crystal's structure and ground state.", "In our tests on oxides, the gap in r²SCAN with a U missed measured ones by 0.5 eV on average, and was about as often too wide as too narrow.", "r²SCAN+U can choose the wrong magnetic order, or give one to a crystal that really has none."], "caution": "Some of these results are doubtful; see the notes after them.", "structure": {"cell": {"a": 5.432, "b": 6.932, "c": 9.017, "alpha": 110.42, "beta": 101.4, "gamma": 99.3}, "sites": [["Sr", "1a", 0, 0, 0], ["Sr", "1a", 0.5218, 0.4134, 0.8957], ["Zn", "1a", 0.7513, 0.6895, 0.5511], ["Ni", "1a", 0.1102, 0.3541, 0.3917], ["Ni", "1a", 0.4034, 0.0619, 0.5004], ["P", "1a", 0.1761, 0.6293, 0.1868], ["P", "1a", 0.3444, 0.7808, 0.7078], ["P", "1a", 0.6059, 0.2302, 0.2466], ["P", "1a", 0.9134, 0.1874, 0.6429], ["O", "1a", 0.0343, 0.2138, 0.8176], ["O", "1a", 0.0662, 0.7315, 0.7227], ["O", "1a", 0.1125, 0.4066, 0.1944], ["O", "1a", 0.1437, 0.2605, 0.5744], ["O", "1a", 0.1705, 0.7919, 0.3567], ["O", "1a", 0.3673, 0.6122, 0.5391], ["O", "1a", 0.3787, 0.1557, 0.3101], ["O", "1a", 0.4285, 0.6672, 0.1446], ["O", "1a", 0.4163, 0.0004, 0.7032], ["O", "1a", 0.5009, 0.195, 0.069], ["O", "1a", 0.5424, 0.7583, 0.8413], ["O", "1a", 0.7113, 0.3183, 0.6373], ["O", "1a", 0.7627, 0.957, 0.5241], ["O", "1a", 0.765, 0.4581, 0.365], ["O", "1a", 0.8298, 0.1129, 0.2611], ["O", "1a", 0.9599, 0.6588, 0.0655]], "relaxed_in": "r²SCAN+U (U = 2.4 eV on Ni)", "starting_structure": "a calculated one from the Materials Project"}, "values": {"refractive_index_at_long_wavelengths": 2.07, "electronic_permittivity": 4.3, "refractive_index_at_589_nm": 1.63, "refractive_index_at_589_nm_by_polarisation": {"at 15° from c": 1.4, "at 49° from a": 1.74, "at 34° from b": 1.79}, "birefringence_at_long_wavelengths": 0.38, "birefringence_at_589_nm": 0.395, "abbe_number": null, "onset_of_direct_absorption_at_1_per_μm_eV": 1.45, "onset_above_band_gap_eV": 0.07, "onset_of_direct_absorption_at_10_per_μm_eV": 1.49, "direct_absorption_at_589_nm_per_μm": 16, "efficiency_of_an_ideal_solar_cell_0.5_μm_thick_by_direct_absorption_percent": 30.8}, "ground_state": {"method": "r²SCAN+U", "program": "dft", "energy_above_hull_meV_per_atom": 92, "magnetic_order": "ferrimagnetic", "kind_of_order_is_decided_in_this_method": false}, "notes_on_the_results": {"notes": ["Every transition is moved up by 0.97 eV, which makes the least direct gap 1.45 eV, as in HSE06. The band gap in HSE06 is 1.39 eV, and without phonons nothing is absorbed between the two.", "The transition across r²SCAN+U's least direct gap, at the zone-boundary point k = (0.5, 0, 0), is weak: its Kane energy 2|p|²/m is 0.02 eV, as a mean over polarisations. No transition at that point up to 3.0 eV higher has a mean Kane energy of 1 eV. But absorption is strong just above that gap, so the transition across the least direct gap doesn't describe the edge.", "The polarisations' onsets lie close together: their spread, from where one reaches 1 per μm to where all do, is 0.01 eV.", "Up to 8 eV, the mean ε₂, smoothed by 0.1 eV, has peaks of 3.9 at 1.7 eV and 0.88 at 5.6 eV.", "Light of 589 nm lies above the direct gap, so the index there is the real part of a complex one, which we haven't tested and which can change fast with the wavelength. The mean index doesn't rise from 656 nm to 486, where it is 2.19 and 1.63, so it has no Abbe number.", "Sunlight (AM1.5G) offers 33.4 mA/cm² above the band gap of 1.39 eV, of which a film 500 nm thick on a mirror, with no reflection at its front, absorbs 30.7 by direct transitions. With only the radiative loss of a perfect absorber with that gap, a film's efficiency would be 30.8%. That is as uncertain as the absorption near the edge.", "The shift exceeds the gap that it corrects, so the strength of the absorption near the edge is uncertain. Where that absorption is strong, the index is uncertain too, even at long wavelengths. In a magnet one shift for all transitions is crude, and those within an ion's own shell, which colour many such crystals, are missing.", "The remaining notes are on the crystal's structure and ground state.", "Started from a learned potential's guess instead, DFT relaxes the crystal into another form, with space group P1 and 12.15 Å³ per atom, which is 6 meV per atom lower, and which the energy above the hull doesn't count.", "The magnetic order is undecided, since the lowest states are too close to rank with confidence."]}, "run_times": {"this_property": ["HSE06 single point with band energies (25 atoms, 36 k-points, bands at 6 k-points, spin-polarised): 2.2 min on 16 vCPUs (AMD EPYC).", "r²SCAN+U single point with independent-particle optics (25 atoms, 140 k-points, 182 bands, k·p interpolation between the k-points, spin-polarised): 3.4 min on 16 vCPUs (AMD EPYC).", "r²SCAN+U single point with independent-particle optics (25 atoms, 140 k-points, 1 k-point for the optics, 49 empty bands, spin-polarised): 2.8 min on 16 vCPUs (AMD EPYC).", "Together these used 2.2 vCPU-hours."]}}